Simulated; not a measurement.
{"title": "Selective deposition: Ti(NMe₂)₄ [tetrakis(dimethylamido)titanium] on a layer of the inhibitor SiMe₃(NMe₂) [(dimethylamino)trimethylsilane] on amorphous TiO₂ with 4.1 OH per nm²", "layer": {"each_molecule_binds_by": "SiMe₃(NMe₂) + H* → SiC₃H₉* + C₂H₇N", "molecules_in_the_full_cell": 5, "molecules_per_nm2": 3.4, "note": "The layer is taken as given here, whether or not it would form and last at a process's temperature."}, "notation": "A star marks what is bound to the surface, and an inhibitor's group is written as its formula in square brackets.", "series": [{"series": "Selective deposition: Ti(NMe₂)₄ [tetrakis(dimethylamido)titanium] on a layer of SiMe₃(NMe₂) [(dimethylamino)trimethylsilane] on each surface", "what_changes": "the surface"}, {"series": "Selective deposition: each precursor on a layer of SiMe₃(NMe₂) [(dimethylamino)trimethylsilane] on amorphous TiO₂ with 4.1 OH per nm²", "what_changes": "the precursor"}, {"series": "Selective deposition: Ti(NMe₂)₄ [tetrakis(dimethylamido)titanium] on a layer of each inhibitor on amorphous TiO₂ with 4.1 OH per nm²", "what_changes": "the inhibitor"}], "method": {"slab": "The slab is a free film of fixed area, which a learned potential quenched from the melt and r²SCAN+rVV10 relaxed. Its lower part is held, and its back is bare. r²SCAN+rVV10 chose the places of three split water molecules on top, and found none of the potential's annealed forms lower. Learned potentials proposed the layer's packing. For this record DFT relaxed all but the 47 held atoms of the slab's 177 (Ti₃₆Si₅C₁₅H₄₆O₇₅), in a periodic cell of 13.00 by 13.00 Å at 120° (1.46 nm²) that is 32.5 Å high. Those atoms and that height are the full layer's.", "dft": "Plane-wave PAW DFT in our DFT code, with a cutoff of 540 eV (around which the plane waves fade out), the Γ point alone, Gaussian smearing of 0.01 eV and a dipole correction. Each gas is one molecule in a box, at the same cutoff. Structures were converged on r²SCAN+rVV10's own forces, to 0.05 eV/Å, or at worst 0.1, unless a doubt says otherwise, by our optimiser, in which a learned potential only chooses the next point. Each energy is then a single point with a search for lower electronic states, magnetic ones included. The values in HSE06-D3(BJ), optB88-vdW and rev-vdW-DF2 are such single points on r²SCAN+rVV10's structures, and not those methods' own minima or saddles. VASP 6.6.1 repeated r²SCAN+rVV10's single points, with its own PAW datasets and a cutoff of 600 eV.", "search": "The structures were proposed by the potential PET-MAD (PET-MAD-S 1.6, learned from r²SCAN without spin), with D3(BJ) added. For binding, the whole precursor was dropped on the layer from up to 26 starts, and the lowest were briefly annealed with the layer. A reaction's own start counts as bound too, unless the potential's way in to it has a hump that would hinder it. A lower start behind such a hump is noted, or listed as a reaction if it binds by over 1.8 eV. Each search's energies count from the lowest, in DFT, of a few forms of the layer alone, among them any lower one that it had itself made. These reactions were searched, unless a note says otherwise: the sort that is fastest on the clean face and up to two others, at the roomiest places that the layer leaves, and the likeliest of a few sorts of attack on the inhibitor. For each, the precursor was lowered into the layer from up to 26 starts, held with its bonds half made, and annealed. The lowest structures were climbed to saddles, or scanned along those bonds. Where the top was low, the precursor was also drawn back out by stages, to look for a higher point on its way in. DFT then converged the best path's top and its products, but didn't follow the path between them. A saddle has a negative curvature in DFT along the reacting bonds, and may have soft unstable motions besides. Where none was reached, the top is a structure that springs held, without the springs' energy, which can lie above or below the true saddle. Where the way in has a top too, the values are for the one whose free energy at 500 K is estimated to be higher, and each rate takes whichever is higher by its own method and temperature. A second learned potential also annealed some of the best structures, and its structure is used where DFT found that clearly lower. Where that had lowered a saddle much, its products were also relaxed from there, and are given if they're clearly lower. A lower pose or path, or another reaction altogether, may exist.", "states": "All of these are r²SCAN+rVV10's, unless a key names another method. An atom's number is its place in the cell, and a bonded neighbour is any atom within about 1.3 times the sum of the covalent radii, which at a saddle can be a mere contact. Energies count from the surface before the step, with any arriving gas far away. A slab's gap and edges are those of the whole thin slab at its k-points, surface states and underside included, so they aren't the material's own. The dipole is the whole cell's, and is positive where its positive end is on top. The room above a site is the mean distance to the inhibitors' nearest heavy atom from points 1.5, 3 and 4.5 Å above it, each counted up to 6 Å. Positions are those of the precursor and the atoms that hold it, with the vacuum along +z.", "rates": "Rates are by transition-state theory, from each named method's energies on r²SCAN+rVV10's structures, with a value for each temperature. The spread is the range of the methods' logarithms. rev-vdW-DF2 and optB88-vdW are close kin, so their agreement shows little. Gases are ideal, with their translation, rigid rotation, symmetry number and spin. Calculated vibrations are r²SCAN+rVV10's harmonic ones, of the whole molecule and of the surface's light atoms that it engages. A small imaginary one counts as real, and any under 50 cm⁻¹ is raised to that. Estimated vibrations come from a rule of ours, which turns a gas's rigid motions into soft vibrations and is fitted to calculated ones, so their prefactors are only typical ones. On 919 calculated states, most of them outside that fit, it misses the free energy's thermal part by 12% on average (about 13-fold in a rate at 280 °C), and by far more with bulky ligands, so it's shifted to match a like calculated state where there is one. For a bulky precursor that is bonded or reacting on an insulator's layer, that shift instead comes from fits of ours to how tightly its structure is held, made on about 4,000 calculated states. With each face left out in turn, they miss those states' thermal part by 5% on average (about threefold in a rate at 250 °C). They're less sure in the most crowded states, and at a top that is no saddle. Every site is taken to cover 0.2 nm², to match the calculated one, to ignore its neighbours and to trap each molecule that strikes it while it's empty. Desorption follows from that by detailed balance. “At once” marks a constant over kT/h, about 10¹³ s⁻¹, where this theory fails and no spread is given. A reaction's rate is how fast an unreacted site is converted for good, if that were its only reaction. A product can fall back until its by-product leaves, or until a further step uses it up, which is assumed to take a second. Only the time that a site spends unreacted is counted, so a rate can exceed that step's. A reaction with no barrier, whose product lies below the bound molecule, is taken straight from the gas, with no wait as that molecule, so its rate is an upper limit. The rate includes the wait for a molecule, so it can't exceed the collisions, and methods that all reach that limit may still differ on the barrier. Tunnelling, other conformers and a weakly bound molecule's free gliding are left out, so the spread isn't the whole error. These are single steps on an ideal face, and not rates of growth."}, "known_errors": ["This method's transition states missed our check against measurements: r²SCAN+rVV10 put 18 of 19, mostly of small molecules on silicon and metals, lower against the gas than experiments do, and was off by 0.38 eV on average (76% of their mean size, or 3.7 decades in a rate at 250 °C), and rev-vdW-DF2 by 0.30 eV (59%). A second check judged r²SCAN+rVV10's mean errors by pass marks that we fixed beforehand. Its measurements are mostly of small molecules, and its desorptions mostly of weakly bound ones, near 200 K. The 55 free-energy barriers to desorption from metals were 22% off, mostly too high, which passes, but is no better than guessing one value for all (rev-vdW-DF2 was 30% off, mostly too low, and misses). Without Au and Ag r²SCAN+rVV10's error is 32%, which would miss. The 31 on bare oxides and graphite were 18% off, which passes (rev-vdW-DF2 was 29% off, and misses). The 20 prefactors of desorption were 1.5 decades off, mostly too high, which only just passes, but is no better than guessing one value for all. The 16 free-energy barriers to a first reaction on metals were 26% off, mostly too low, which misses (rev-vdW-DF2 was 26% off, mostly too low, and misses). The 14 free-energy barriers to a layer's decomposition on metals were 51% off, mostly too high, which misses, and is no better than guessing one value for all (rev-vdW-DF2 was 50% off, and misses). The worst was four times too high, in a perfect layer that left its fragments no free site, and 3 more layers gave no value. The 10 chances that a precursor reacts at a collision were 4.2 decades off, too high in 8, which misses, and is no better than guessing one value for all (rev-vdW-DF2 was 4.0 decades off, too high in 8, and misses). About half of those references are our estimates from the dose that saturates a face, whereas the calculation is for its best site. The 12 chances that H₂ or CH₄ reacts at a collision with a metal were 1.6 decades off, too high in 12, which passes (rev-vdW-DF2 was 1.0 decades off, too high in 10, and passes). The 43 full layers' densities were 27% off, which misses. On metals the outcome was right for 42 of 43 molecules that react on heating, and 18 of 27 that leave whole, which misses. Another 5 of its slowest cases hadn't ended. No rate was checked for a precursor of Mo, Ru or Hf, on a native oxide, or for any precursor on a layer.", "The layer is one packing in a small periodic cell, on an ideal slab, and a missing molecule repeats in every cell. A real layer has a range of gaps, and boundaries and dirt, and can spread aside to make room. A co-reactant can also change it, as by hydrolysing a silane's remaining ligands. So these numbers don't say whether a real film grows. No barrier in a layer has been checked against a measurement.", "Forty cases on layers were searched again, from another seed and with twice the effort. In r²SCAN+rVV10, 76 bound states moved by 0.06 eV on average (5% of the binding), and three were lower by 0.2 to 0.9 eV. 126 reactions' tops moved by 0.15 eV (13% of their mean distance from the gas's level): 12 were lower by 0.2 to 1.3 eV, and 14 higher by 0.2 to 1.0. So the fastest rate at 250 °C moved over a hundredfold on 17 of 75 faces. Both searches share their potentials and their rules for sites, and can miss the same path.", "Outside the rates, energies are electronic ones, extrapolated to no smearing, with no zero-point, thermal or entropy terms and no spin–orbit coupling. They hold for this slab and coverage, and the slab's size wasn't varied for this case.", "These are calculated steps on ideal slabs, and no forecast of whether or where a film grows, even where the methods agree. A rule that we built on such steps called 22 of 50 published cases of selective deposition rightly (44%), where always saying “no selectivity” gets 25."], "on_the_full_layer": {"the_layer_alone": {"room_above_the_roomiest_site_Å": 2.7, "gap_eV": {"r²SCAN+rVV10": 3.03, "HSE06-D3(BJ)": 4.16}, "band_edges_from_the_vacuum_eV": {"r²SCAN+rVV10": {"highest_filled": -6.63, "lowest_empty": -3.6}, "HSE06-D3(BJ)": {"highest_filled": -7.3, "lowest_empty": -3.14}}, "dipole_e_Å": 1.07}, "binding": {"value": {"quantity": "adsorption energy of the whole precursor, which is negative where it binds", "eV": {"r²SCAN+rVV10": -0.63, "HSE06-D3(BJ)": -0.71, "optB88-vdW": -0.9, "rev-vdW-DF2": -0.59, "r²SCAN+rVV10 in VASP": -0.65}, "agreement": "The slab's 4 methods with dispersion agree on the sign, and span 0.31 eV, or 49% of r²SCAN+rVV10's value."}, "held_by": "no bond or hydrogen bond, going by distances", "shortest_distances_Å": {"its H to an inhibitor's H": 2.27}, "height_of_its_Ti_above_the_undisturbed_layer's_highest_heavy_atom_Å": 1.9, "bader_charge_of_the_bound_molecule_e": 0.01}, "reactions": [{"sort": "an attack across the Si–O bond that anchors the inhibitor", "equation": "O–[C₃H₉Si]* + Ti(NMe₂)₄ → O–Ti(NMe₂)₃* + [C₃H₉Si]NMe₂"}], "not_searched": ["The layer leaves no site for exchange of its NMe₂ with the face's O–H.", "The clean face's reaction Ti(NMe₂)₄ → Ti(NMe₂)₃* + NMe₂* wasn't searched here."], "rates": {"celsius": [150, 250, 350], "gas_pressure_Pa": 10, "log10_collisions_with_a_site_per_second": [4.2, 4.2, 4.1], "the_whole_molecule": {"vibrations": "estimated", "entropy_of_adsorption_J_per_mol_K_at_250_C_and_1_bar": -208, "desorption": {"log10_rate_constant_per_second": {"r²SCAN+rVV10": [12.7, "at once", "at once"], "rev-vdW-DF2": ["at once", "at once", "at once"], "optB88-vdW": [9.4, 11.2, 12.4], "HSE06-D3(BJ)": [11.7, "at once", "at once"]}}, "log10_share_of_sites_taken_if_it_did_not_react": {"r²SCAN+rVV10": [-8.4, -9.7, -10.5], "rev-vdW-DF2": [-9.0, -10.1, -10.9], "optB88-vdW": [-5.2, -7.0, -8.3], "HSE06-D3(BJ)": [-7.5, -8.9, -9.9], "spread": [3.8, 3.1, 2.6]}}, "reactions": [{"equation": "O–[C₃H₉Si]* + Ti(NMe₂)₄ → O–Ti(NMe₂)₃* + [C₃H₉Si]NMe₂, where the inhibitor's group is in square brackets", "vibrations": "estimated", "over_its_transition_state_from_the_bound_molecule": {"log10_prefactor_per_second_at_250_C": 8.7, "arrhenius_activation_energy_eV_at_250_C": {"r²SCAN+rVV10": 2.14, "rev-vdW-DF2": 2.43, "optB88-vdW": 2.28, "HSE06-D3(BJ)": 2.36}, "log10_rate_constant_per_second": {"r²SCAN+rVV10": [-16.8, -12.0, -8.6], "rev-vdW-DF2": [-20.2, -14.7, -10.9], "optB88-vdW": [-18.4, -13.2, -9.7], "HSE06-D3(BJ)": [-19.4, -14.1, -10.4], "spread": [3.4, 2.7, 2.3]}}, "log10_reverse_rate_constant_per_second": {"r²SCAN+rVV10": [-1.6, 1.5, 3.7], "rev-vdW-DF2": [-0.6, 2.3, 4.3], "optB88-vdW": [-1.4, 1.7, 3.8], "HSE06-D3(BJ)": [-1.8, 1.4, 3.6], "spread": [1.2, 0.9, 0.7]}, "log10_chance_that_a_colliding_molecule_reacts_before_it_leaves": {"r²SCAN+rVV10": [-29.5, -25.8, -23.3], "rev-vdW-DF2": [-33.4, -29.0, -25.9], "optB88-vdW": [-27.8, -24.5, -22.1], "HSE06-D3(BJ)": [-31.2, -27.2, -24.4], "spread": [5.6, 4.5, 3.8]}, "log10_rate_per_site_per_second": {"r²SCAN+rVV10": [-25.3, -21.6, -19.1], "rev-vdW-DF2": [-29.2, -24.8, -21.8], "optB88-vdW": [-23.6, -20.3, -18.0], "HSE06-D3(BJ)": [-26.9, -23.0, -20.3], "spread": [5.6, 4.5, 3.8]}}]}}, "on_the_layer_with_one_molecule_missing": {"the_layer_alone": {"room_above_the_roomiest_site_Å": 4.1, "gap_eV": {"r²SCAN+rVV10": 3.03, "HSE06-D3(BJ)": 4.17}, "band_edges_from_the_vacuum_eV": {"r²SCAN+rVV10": {"highest_filled": -6.65, "lowest_empty": -3.61}, "HSE06-D3(BJ)": {"highest_filled": -7.33, "lowest_empty": -3.15}}, "dipole_e_Å": 1.05}, "binding": {"value": {"quantity": "adsorption energy of the whole precursor, which is negative where it binds", "eV": {"r²SCAN+rVV10": -0.89, "HSE06-D3(BJ)": -0.89, "optB88-vdW": -1.08, "rev-vdW-DF2": -0.72, "r²SCAN+rVV10 in VASP": -0.91}, "agreement": "The slab's 4 methods with dispersion agree on the sign, and span 0.36 eV, or 40% of r²SCAN+rVV10's value."}, "held_by": "hydrogen bonding of its N to the face's H", "shortest_distances_Å": {"its N to the face's H": 1.7}, "height_of_its_Ti_above_the_undisturbed_layer's_highest_heavy_atom_Å": 0.5, "bader_charge_of_the_bound_molecule_e": 0.08}, "reactions": [{"sort": "exchange of its NMe₂ with the face's O–H", "equation": "O–H* + Ti(NMe₂)₄ → O–Ti(NMe₂)₃* + HNMe₂"}, {"sort": "an attack across the Si–O bond that anchors the inhibitor", "equation": "O–[C₃H₉Si]* + Ti(NMe₂)₄ → O–Ti(NMe₂)₃* + [C₃H₉Si]NMe₂"}, {"sort": "the reaction of a pose as DFT relaxed it", "equation": "Ti(NMe₂)₄ → its products* (H–N formed)", "outcome": "A pose that the learned potential had reached from the gas, with springs keeping the precursor whole, reacted as DFT relaxed it. No barrier before that pose was searched for.", "doubts": ["Some of these results are doubtful; see the notes after them."], "values": [{"quantity": "reaction energy with all the products on the surface, from the layer and the gas apart", "eV": {"r²SCAN+rVV10": -1.05, "HSE06-D3(BJ)": -1.04, "optB88-vdW": -1.26, "rev-vdW-DF2": -0.89, "r²SCAN+rVV10 in VASP": -1.07}, "agreement": "The slab's 4 methods with dispersion agree on the sign, and span 0.37 eV, or 35% of r²SCAN+rVV10's value."}], "states": [{"state": "the products on the surface", "energy_eV": -1.05, "height_of_its_Ti_above_the_undisturbed_layer's_highest_heavy_atom_Å": 0.6, "other_changes_among_the_surface's_own_bonds": "O109–H110 parted", "bader_charges_e": {"Ti166": 2.04}, "gap_eV": {"r²SCAN+rVV10": 3.01, "HSE06-D3(BJ)": 4.12}, "dipole_e_Å": 2.24}], "notes_on_the_results": {"doubts": ["Its product has a TiC₈H₂₅N₄ with no bond to the face or the layer. Whether that would stay wasn't calculated."]}}], "not_searched": ["The clean face's reaction Ti(NMe₂)₄ → Ti(NMe₂)₃* + NMe₂* wasn't searched here."], "rates": {"celsius": [150, 250, 350], "gas_pressure_Pa": 10, "log10_collisions_with_a_site_per_second": [4.2, 4.2, 4.1], "the_whole_molecule": {"vibrations": "estimated", "entropy_of_adsorption_J_per_mol_K_at_250_C_and_1_bar": -208, "desorption": {"log10_prefactor_per_second_at_250_C": 18.8, "arrhenius_activation_energy_eV_at_250_C": {"r²SCAN+rVV10": 0.78, "rev-vdW-DF2": 0.61, "optB88-vdW": 0.97, "HSE06-D3(BJ)": 0.78}, "log10_rate_constant_per_second": {"r²SCAN+rVV10": [9.6, 11.4, 12.5], "rev-vdW-DF2": [11.5, 13.0, "at once"], "optB88-vdW": [7.3, 9.5, 11.0], "HSE06-D3(BJ)": [9.6, 11.4, 12.5], "spread": [4.2, 3.5, null]}}, "log10_share_of_sites_taken_if_it_did_not_react": {"r²SCAN+rVV10": [-5.3, -7.2, -8.4], "rev-vdW-DF2": [-7.3, -8.8, -9.7], "optB88-vdW": [-3.1, -5.3, -6.9], "HSE06-D3(BJ)": [-5.3, -7.2, -8.4], "spread": [4.2, 3.5, 2.8]}}, "reactions": [{"equation": "O–H* + Ti(NMe₂)₄ → O–Ti(NMe₂)₃* + HNMe₂"}, {"equation": "O–[C₃H₉Si]* + Ti(NMe₂)₄ → O–Ti(NMe₂)₃* + [C₃H₉Si]NMe₂, where the inhibitor's group is in square brackets", "vibrations": "estimated", "over_its_transition_state_from_the_bound_molecule": {"log10_prefactor_per_second_at_250_C": 8.1, "log10_rate_constant_per_second": {"r²SCAN+rVV10": [-17.4, -12.5, -9.2], "rev-vdW-DF2": [-19.2, -14.0, -10.4], "optB88-vdW": [-18.6, -13.5, -10.0], "HSE06-D3(BJ)": [-19.7, -14.4, -10.8], "spread": [2.3, 1.9, 1.6]}}, "log10_rate_per_site_per_second_if_it_were_the_only_reaction": {"r²SCAN+rVV10": [-22.7, -19.7, -17.6], "rev-vdW-DF2": [-26.5, -22.7, -20.2], "optB88-vdW": [-21.7, -18.8, -16.9], "HSE06-D3(BJ)": [-25.0, -21.6, -19.2], "spread": [4.8, 3.9, 3.3]}}, {"equation": "Ti(NMe₂)₄ → its products* (H–N formed)", "note": "No barrier was found on the path to its product. By r²SCAN+rVV10 at 150 °C its product mostly falls back, so its rate rests on the assumed further step, and would be higher if that is quicker.", "vibrations": "estimated", "log10_rate_per_site_per_second_if_it_were_the_only_reaction": {"r²SCAN+rVV10": [-6.1, -8.2, -9.6], "rev-vdW-DF2": [-8.0, -9.8, -10.9], "optB88-vdW": [-3.6, -6.2, -7.9], "HSE06-D3(BJ)": [-6.2, -8.3, -9.7], "spread": [4.4, 3.6, 3.0]}}]}}, "notes_on_the_results": {"doubts": ["This is one patch of 1.5 nm² of one glass, whose sites differ from each other and from other patches'. It has a hollow about 5 Å deep. In r²SCAN+rVV10 its three water molecules gain 1.35, 1.05 and 0.44 eV in turn, so the last is too weakly bound to stay even in moist air, and the second would probably desorb in a hot, dry reactor."]}, "run_times": ["annealing of the layer with the learned potential PET-MAD and D3(BJ), 2 runs (165 to 177 atoms): 490 to 636 s each on 16 vCPUs (AMD EPYC).", "search for the precursor's poses on the layer with the learned potential PET-MAD and D3(BJ), 2 runs (202 to 214 atoms): 1,084 to 1,569 s each on 16 vCPUs (AMD EPYC).", "search for the precursor's reaction in the layer with the learned potential PET-MAD and D3(BJ), 3 runs (202 to 214 atoms): 2,939 to 5,484 s each on 16 vCPUs (AMD EPYC, Intel Xeon).", "r²SCAN+rVV10 relaxation of a molecule in our DFT code, with the learned potential PET-MAD choosing the steps (37 atoms): 45 s on 16 vCPUs (AMD EPYC).", "r²SCAN+rVV10 single point of a molecule in our DFT code, with a search for lower electronic states (37 atoms): 45 s on 16 vCPUs (AMD EPYC).", "r²SCAN+rVV10 relaxation in our DFT code, with the learned potential PET-MAD choosing the steps, 23 runs (165 to 214 atoms): 39 to 1,139 s each on 16 vCPUs (AMD EPYC, Intel Xeon).", "anneals by molecular dynamics, and relaxations with a learned potential, and not DFT, 5 runs (202 to 214 atoms): 168 to 290 s each on one shared H100.", "r²SCAN+rVV10 single point in our DFT code, with a search for lower electronic states, 15 runs (165 to 214 atoms): 179 to 708 s each on 16 vCPUs (AMD EPYC, Intel Xeon).", "r²SCAN+rVV10 search for a saddle in our DFT code, with the learned potential PET-MAD choosing the steps, 6 runs (202 to 214 atoms): 272 to 1,463 s each on 16 vCPUs (AMD EPYC, Intel Xeon).", "r²SCAN+rVV10 relaxation of a molecule in our DFT code, with the learned potential PET-MAD choosing the steps, 3 runs (10 to 22 atoms): 20 to 206 s each on 8 vCPUs (AMD EPYC, Intel Xeon).", "r²SCAN+rVV10 single point of a molecule in our DFT code, with a search for lower electronic states, 3 runs (10 to 22 atoms): 21 to 115 s each on 8 vCPUs (AMD EPYC, Intel Xeon).", "rev-vdW-DF2 single point in our DFT code, with a search for lower electronic states, 3 runs (165 to 214 atoms): 91 to 93 s each on 16 vCPUs (AMD EPYC).", "optB88-vdW single point in our DFT code, with a search for lower electronic states, 3 runs (165 to 214 atoms): 85 to 115 s each on 16 vCPUs (AMD EPYC).", "HSE06-D3(BJ) single point in our DFT code, with a search for lower electronic states, 2 runs (165 to 177 atoms): 22 to 26 s each on one H200.", "rev-vdW-DF2 single point of a molecule in our DFT code, with a search for lower electronic states (37 atoms): 22 s on 16 vCPUs (AMD EPYC).", "optB88-vdW single point of a molecule in our DFT code, with a search for lower electronic states (37 atoms): 33 s on 16 vCPUs (AMD EPYC).", "HSE06-D3(BJ) single point of a molecule in our DFT code, with a search for lower electronic states (37 atoms): 10 s on one H200.", "rev-vdW-DF2 single point of a molecule in our DFT code, with a search for lower electronic states, 3 runs (10 to 22 atoms): 14 to 113 s each on 8 vCPUs (AMD EPYC, Intel Xeon).", "optB88-vdW single point of a molecule in our DFT code, with a search for lower electronic states, 3 runs (10 to 22 atoms): 15 to 89 s each on 8 vCPUs (AMD EPYC, Intel Xeon).", "HSE06-D3(BJ) single point of a molecule in our DFT code, with a search for lower electronic states, 2 runs (22 atoms): 43 to 77 s each on 16 vCPUs (Intel Xeon).", "rev-vdW-DF2 single points on 4 structures in our DFT code, with a search for lower electronic states (214 atoms): 898 s on 16 vCPUs (Intel Xeon).", "optB88-vdW single points on 4 structures in our DFT code, with a search for lower electronic states (214 atoms): 366 s on 16 vCPUs (AMD EPYC).", "HSE06-D3(BJ) single points on 4 structures in our DFT code, with a search for lower electronic states (214 atoms): 4,942 s on 16 vCPUs (Intel Xeon).", "HSE06-D3(BJ) single point of a molecule in our DFT code, with a search for lower electronic states (10 atoms): 18 s on 8 vCPUs (AMD EPYC).", "rev-vdW-DF2 single points on 8 structures in our DFT code, with a search for lower electronic states (202 atoms): 652 s on 16 vCPUs (Intel Xeon).", "optB88-vdW single points on 8 structures in our DFT code, with a search for lower electronic states (202 atoms): 686 s on 16 vCPUs (AMD EPYC).", "HSE06-D3(BJ) single points on 8 structures in our DFT code, with a search for lower electronic states (202 atoms): 12,759 s on 16 vCPUs (Intel Xeon).", "r²SCAN+rVV10 force constants by finite differences in our DFT code, 5 runs (37 to 202 atoms): 159 to 3,474 s each on 16 vCPUs (AMD EPYC, Intel Xeon).", "HSE06-D3(BJ) single point in our DFT code, with a search for lower electronic states (214 atoms): 1,280 s on 16 vCPUs (Intel Xeon)."]}